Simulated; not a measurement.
{"formula": "NaTl3Zn2F8", "space_group": "P-3m1", "property": "spin–orbit splittings at the band edges", "method": {"name": "r²SCAN with spin–orbit coupling", "program": "dft", "known_error": "In our tests on 11 semiconductors with no atom heavier than tellurium, r²SCAN's split-off energies were typically 5% under the measured ones (in Carrier and Wei, arXiv:cond-mat/0403409), while its gaps are usually too narrow, and its spin splittings have had only one test against measurement (Sakano et al., arXiv:1205.3005)."}, "notes": ["The bands, and so the gap, were made self-consistent with spin–orbit coupling, with no atom moved.", "The crystal has an inversion, which with time reversal keeps every level twofold, so no band's spins are split.", "The remaining notes are on the crystal's structure and ground state.", "Without spin–orbit coupling, the gap in r²SCAN of a halide of Tl or Pb is typically about 10% too narrow.", "With spin–orbit coupling a gap in r²SCAN is usually too narrow, so it needn't be nearer the real one than the gap without."], "structure": {"cell": {"a": 5.981, "c": 7.711}, "sites": [["Na", "1a", 0, 0, 0], ["Tl", "1b", 0, 0, 0.5], ["Tl", "2d", "1/3", "2/3", 0.1444], ["Zn", "2d", "1/3", "2/3", 0.7063], ["F", "2d", "1/3", "2/3", 0.4639], ["F", "6i", 0.1652, 0.8348, 0.8062]], "relaxed_in": "r²SCAN", "starting_structure": "a calculated one from the Alexandria database"}, "values": {"r²SCAN_gap_without_the_coupling_eV": 4.27, "r²SCAN_gap_with_the_coupling_eV": 4.1, "valence_top_at": "H", "conduction_bottom_at": "L", "valence_spin_splitting_meV": 0, "valence_spin_splitting_coefficient_α_eV_Å": 0, "conduction_spin_splitting_meV": 0, "conduction_spin_splitting_coefficient_α_eV_Å": 0}, "ground_state": {"method": "r²SCAN", "program": "dft", "energy_above_hull_meV_per_atom": 62, "magnetic_order": "none"}, "notes_on_the_results": {"notes": ["Without the coupling, neither edge is a threefold level that lies clear of the other bands, so no split-off energy is given."]}, "run_times": {"this_property": ["r²SCAN+SOC single point with band energies (14 atoms, 36 k-points, with a search for the band edges over many further k-points): 9 s on 16 vCPUs (Intel Xeon)."]}}